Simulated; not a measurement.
{"formula": "HfNiRhIr", "space_group": "Pmmm", "property": "Bader charges", "method": {"name": "r²SCAN, with Bader's analysis of the density", "program": "our DFT code", "known_error": "In our tests on over 100 crystals, our DFT code's and VASP's mean charges of an element differed by 0.01 e in the median, and by about 0.3 e at most, in perchlorates, where our DFT code's match a calculation with all the electrons."}, "notes": ["A Bader charge is not an oxidation state: in a salt it's usually smaller, and in an alloy it also counts how the atoms share the space.", "Our own script averages the atoms' charges, and gives any maximum of the density on a bond between two like atoms of a non-metal or metalloid to those atoms.", "Electrons between the atoms, as in an electride, count as an atom's unless the density has a maximum there.", "The values leave out spin–orbit coupling."], "caution": "The crystal's structure or ground state is in some doubt; see the notes after the results.", "structure": {"cell": {"a": 3.761, "b": 3.897, "c": 3.936}, "sites": [["Hf", "1a", 0, 0, 0], ["Ni", "1g", 0, 0.5, 0.5], ["Rh", "1f", 0.5, 0.5, 0], ["Ir", "1d", 0.5, 0, 0.5]], "relaxed_in": "r²SCAN", "starting_structure": "a calculated one from the Alexandria database"}, "values": {"mean_charges_e": {"Hf": 1.79, "Ni": -0.13, "Rh": -0.63, "Ir": -1.02}, "mean_basin_volumes_Å3": {"Hf": 11.4, "Ni": 11.8, "Rh": 16.0, "Ir": 18.5}}, "ground_state": {"method": "r²SCAN", "program": "our DFT code", "energy_above_hull_meV_per_atom": 15, "magnetic_order": "ferromagnetic", "kind_of_order_is_decided_in_this_method": false}, "notes_on_the_results": {"notes": ["The remaining notes are on the crystal's structure and ground state.", "The magnetic order is undecided, since the lowest states are too close to rank with confidence. DFT often gives a metal weak moments that the real one lacks, so this one's may not be real."]}, "run_times": {"this_property": ["Our DFT code, r²SCAN single point with Bader charges (4 atoms, 3,456 k-points, spin-polarised): 51 s on 16 vCPUs (AMD EPYC)."]}}